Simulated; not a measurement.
{"formula": "CaTiAs2", "space_group": "R-3m", "property": "plasma frequency and Fermi velocity", "method": {"name": "r²SCAN", "program": "The DFT code and BoltzTraP2 26.3.1", "known_error": "In our tests on 28 metals, its plasma frequencies missed the measured ones by 13% in the median and were mostly too high, most of all in the magnets Fe and FeSn, at 1.7 and 2.6 times the measured."}, "notes": ["BoltzTraP2 interpolated the bands from 290 irreducible k-points. The sums over the Fermi surface are at 300 K, without spin–orbit coupling. The plasma frequency is Drude's, unscreened. All electrons are taken to have one mean free path λ, which isn't calculated. Correlations that make electrons heavier are left out."], "structure": {"cell": {"a": 3.821, "c": 20.081}, "sites": [["Ca", "3a", 0, 0, 0], ["Ti", "3b", 0, 0, 0.5], ["As", "6c", 0, 0, 0.2377]], "relaxed_in": "r²SCAN", "starting_structure": "a calculated one from the Alexandria database"}, "values": {"plasma_frequency_eV": 2.59, "rms_fermi_velocity_1e5_m_per_s": 5.24, "resistivity_times_mean_free_path_1e-16_ohm_m2": 39.5, "lowest_plasma_frequency_eV": 2.16, "highest_plasma_frequency_eV": 2.78, "resistivity_times_mean_free_path_along_best_axis_1e-16_ohm_m2": 34.8, "resistivity_times_mean_free_path_along_worst_axis_1e-16_ohm_m2": 54.0}, "ground_state": {"method": "r²SCAN", "program": "dft", "energy_above_hull_meV_per_atom": 0, "magnetic_order": "none"}, "notes_on_the_results": {"notes": ["The plasma frequency is 2.78 eV in the ab plane and 2.16 along c, with a root mean square of 2.59. On their own k-mesh, these sums have 0.20 states per eV and atom at the Fermi level.", "The resistivity times λ is 34.8 × 10⁻¹⁶ Ω m² in the ab plane and 54.0 along c, with a harmonic mean of 39.5."]}, "run_times": {"this_property": ["r²SCAN single point with band energies, 3 runs (4 atoms, 500 k-points): from 8 s (bands at 98 k-points) to 16 s (bands at 290 k-points) on 4 vCPUs (AMD EPYC), summing to 34 s.", "BoltzTraP2, band interpolation and Boltzmann transport, 2 runs (4 atoms, 5 bands): 6 s (98 irreducible k-points) and 6 s (290 irreducible k-points) on 4 vCPUs (Intel Xeon).", "Together these used 3.1 vCPU-minutes."]}}